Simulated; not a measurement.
{"formula": "Cu2HfGa", "space_group": "P6_3/mmc", "property": "orbital make-up of the electronic states", "method": {"name": "r²SCAN, with Löwdin's projections of the states", "program": "our DFT code", "known_error": "In our tests on 61 crystals, our DFT code and VASP agreed within 0.05 eV on a centre and 1 point on a share nine times in ten, but another choice of orbitals often changes a share by 10 to 60% of itself, and typically moves a centre by 0.1 eV, or by 0.3 for an early metal's d and 0.7 for a metal's p."}, "notes": ["Our DFT code projects the states on free atoms' orbitals, made orthogonal by Löwdin's method, and our own script averages over energy, so counts and shares are approximate.", "A shell's centre is the mean energy of the middle 80% of its filled states, over all its element's atoms, and its marks are the means around their 10% and 90% points. Its count includes its share of the bonds, so a formally empty shell has one too.", "Energies are from the Fermi level, and states are counted down to −12 eV, or −17 for Hf 5d, Ga 4s and Ga 4p. A shell may have gaps between its marks, so its centre is a mean and needn't be a level. Weight in a distant band can pull a mark far out, and the centre too.", "Densities of states are of both spins, and are converged to about 5%, except beside narrow peaks and in dips. Those at the Fermi level are averaged over about 0.1 eV, so beside a steep edge they take in its tail.", "The rest of the states lies in shells that aren't named, such as most elements' outer s, or in no orbital, as between the atoms. Most metals' empty p shells aren't projected on, so their neighbours' counts and shares take in part of that weight.", "These states are calculated without spin–orbit coupling, which would split Hf 5d."], "caution": "The crystal's structure or ground state is in some doubt; see the notes after the results.", "structure": {"cell": {"a": 4.146, "c": 7.97}, "sites": [["Cu", "4f", "1/3", "2/3", 0.591], ["Hf", "2c", "1/3", "2/3", 0.25], ["Ga", "2a", 0, 0, 0]], "relaxed_in": "r²SCAN", "starting_structure": "a calculated one from the Alexandria database"}, "values": {"filled_shells": {"Cu 3d": {"electrons_per_atom": 9.6, "centre_eV": -3.81, "lower_mark_eV": -4.8, "upper_mark_eV": -2.8}, "Hf 5d": {"electrons_per_atom": 3.2, "centre_eV": -2.63, "lower_mark_eV": -6.2, "upper_mark_eV": -0.4}, "Ga 4s": {"electrons_per_atom": 1.2, "centre_eV": -7.27, "lower_mark_eV": -9.3, "upper_mark_eV": -2.6}, "Ga 4p": {"electrons_per_atom": 2.8, "centre_eV": -3.24, "lower_mark_eV": -6.5, "upper_mark_eV": -0.6}}, "states_at_the_fermi_level_per_eV_per_atom": 0.37, "mean_states_per_eV_per_atom_in_ranges_from_the_fermi_level": {"−1.5 to 0 eV": 0.49, "−0.3 to 0 eV": 0.39, "0 to 0.3 eV": 0.36, "0 to 1.5 eV": 0.27}, "shares_at_the_fermi_level_percent": {"Hf 5d": 52, "Ga 4p": 25, "Cu 3d": 15, "Ga 4s": 1, "the rest": 7}, "states_at_the_fermi_level_per_eV_per_atom_of_its_element": {"Cu 3d": 0.11, "Hf 5d": 0.78, "Ga 4s": 0.012, "Ga 4p": 0.37}}, "ground_state": {"method": "r²SCAN", "program": "our DFT code", "energy_above_hull_meV_per_atom": 26, "magnetic_order": "none"}, "notes_on_the_results": {"notes": ["Within 1.5 eV of the Fermi level the density of states, per eV and atom and averaged over about 0.1 eV, is highest (0.57) at the upper end of that range. Within 1.5 eV of the Fermi level it is lowest (0.17) at +0.55 eV.", "The remaining notes are on the crystal's structure and ground state.", "Learned potentials relaxed some other structures of this formula and put them higher, and DFT didn't calculate them, so one may still be lower."]}, "run_times": {"this_property": ["Our DFT code, r²SCAN single point with density of states (8 atoms, 500 k-points, 2,916-point k-mesh for the density of states): 50 s on 4 vCPUs (AMD EPYC)."]}}